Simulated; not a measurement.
{"material": "amorphous Zr₀.₉Ga₀.₁O₁.₉₅ on 4H-SiC", "family": "amorphous insulators on GaN and silicon carbide", "design": {"channel": "4H-SiC", "host": "Zr", "guest": "Ga", "share": 0.1, "nitrogen": 0}, "what": "one periodic stack of amorphous Zr₀.₉Ga₀.₁O₁.₉₅ and 4H-SiC(0001), with two interfaces", "formula": "Ga4Zr31C120H24O80Si120", "method": "Quenched from the melt with the learned potential PET-MAD, and partly relaxed in r²SCAN with the channel's inner planes held. The barriers use this stack's line-up, HSE06 edges for the channel, and dielectric-dependent PBE0 edges for the vibrating glass. The channel is two mirrored halves, whose backs are capped with hydrogen and face each other across a gap.", "check_against_measurements": {"summary": "Barriers for holes were compared with 18 photoemission values from three groups, mostly of simple oxides on GaN. A change of insulator within one group's values was 0.63 eV off, against 1.03 eV for predicting no change, but among the metal oxides alone it was hardly better than predicting no change. Barriers for electrons failed the same check (1.6 eV off, no better than no change), and oxynitrides, the interface's own dipole and the other properties are unchecked.", "properties": {"barrier for holes": {"bar": "missed, with an error in a change of 0.63 eV, where 0.5 was allowed and predicting no change gives 1.03", "least_change_taken_as_resolved": "0.65 eV"}}, "failed": {"barrier for electrons": "an error in a change of 1.63 eV, against a bar of 0.50 and 1.60 for predicting no change"}}, "known_limit": "Against 12 measured cases on GaN and SiC, ten of this method's conduction edges were within about 0.8 eV, as often high as low. MgO's was about 3 eV too low, and that of an oxide of Al and Ti 1.5 eV too high. So a change in the barrier for electrons between insulators was no better than predicting none.", "caveats": ["By our own rule, a cell is partly crystallised if its cations' strongest Bragg peak is over half a perfect crystal's. Glassy ones have 0.15 to 0.4 of it, and some lie between.", "The hybrid's gaps of these glasses can miss those of real films by about 2 eV either way. Silica's is 9.9 eV against a measured 8.9 (Afanas'ev and Stesmans, 2000), and MgO's barriers on GaN are 2.3 eV for holes and 0.1 for electrons, against a measured 1.2 and 2.8 (Supardan and colleagues, 2019)."], "quench_ps": 13.8, "partly_crystallised": false, "strongest_bragg_peak_of_the_cations": 0.481, "barriers_ev": {"electrons": 0.465, "holes": 2.044}, "r2scan_gap_at_one_k_point_ev": 3.003, "largest_force_left_ev_angstrom": 0.114, "structure_from_learned_potential": {"lattice_angstrom": [[9.228, 5.328, 0.0], [-9.228, 5.328, 0.0], [0.0, 0.0, 44.106]], "sites_fractional": [["Si", 0.9992, 0.5073, 0.6208], ["Si", 0.1667, 0.8403, 0.6219], ["Si", 0.9989, 0.0076, 0.6219], ["Si", 0.1671, 0.3431, 0.6235], ["Si", 0.3322, 0.674, 0.6216], ["Si", 0.3341, 0.1756, 0.6233], ["Si", 0.4978, 0.5061, 0.6222], ["Si", 0.6677, 0.8359, 0.6208], ["Si", 0.5022, 0.0043, 0.6225], ["Si", 0.6657, 0.3383, 0.6204], ["Si", 0.8311, 0.6695, 0.6222], ["Si", 0.8335, 0.1748, 0.6205], ["C", 0.167, 0.6738, 0.6071], ["C", 0.3357, 0.0074, 0.6087], ["C", 0.1671, 0.1744, 0.6084], ["C", 0.3315, 0.5063, 0.6077], ["C", 0.5003, 0.8377, 0.6075], ["C", 0.4984, 0.3389, 0.6077], ["C", 0.6657, 0.6692, 0.607], ["C", 0.833, 0.0055, 0.6074], ["C", 0.6653, 0.17, 0.6069], ["C", 0.8325, 0.5046, 0.6069], ["C", 0.9987, 0.8389, 0.6081], ["C", 0.0015, 0.3399, 0.6073], ["Si", 0.1669, 0.668, 0.5643], ["Si", 0.334, 0.0017, 0.565], ["Si", 0.1669, 0.1683, 0.565], ["Si", 0.3327, 0.5008, 0.5647], ["Si", 0.4998, 0.834, 0.5645], ["Si", 0.4992, 0.334, 0.5646], ["Si", 0.6663, 0.6666, 0.5644], ["Si", 0.8334, 0.0008, 0.5643], ["Si", 0.666, 0.1667, 0.5642], ["Si", 0.8331, 0.5009, 0.5643], ["Si", 0.9997, 0.8343, 0.5648], ["Si", 0.0007, 0.3344, 0.5644], ["C", 0.1667, 0.5, 0.5501], ["C", 0.3333, 0.8333, 0.5501], ["C", 0.1667, 1.0, 0.5501], ["C", 0.3333, 0.3333, 0.5501], ["C", 0.5, 0.6667, 0.5501], ["C", 0.5, 0.1667, 0.5501], ["C", 0.6667, 0.5, 0.5501], ["C", 0.8333, 0.8333, 0.5501], ["C", 0.6667, 1.0, 0.5501], ["C", 0.8333, 0.3333, 0.5501], ["C", 0.0, 0.6667, 0.5501], ["C", 0.0, 0.1667, 0.5501], ["Si", 0.1667, 0.5, 0.5072], ["Si", 0.3333, 0.8333, 0.5072], ["Si", 0.1667, 1.0, 0.5072], ["Si", 0.3333, 0.3333, 0.5072], ["Si", 0.5, 0.6667, 0.5072], ["Si", 0.5, 0.1667, 0.5072], ["Si", 0.6667, 0.5, 0.5072], ["Si", 0.8333, 0.8333, 0.5072], ["Si", 0.6667, 1.0, 0.5072], ["Si", 0.8333, 0.3333, 0.5072], ["Si", 0.0, 0.6667, 0.5072], ["Si", 0.0, 0.1667, 0.5072], ["C", 0.1667, 0.6667, 0.4929], ["C", 0.3333, 0.0, 0.4929], ["C", 0.1667, 0.1667, 0.4929], ["C", 0.3333, 0.5, 0.4929], ["C", 0.5, 0.8333, 0.4929], ["C", 0.5, 0.3333, 0.4929], ["C", 0.6667, 0.6667, 0.4929], ["C", 0.8333, 0.0, 0.4929], ["C", 0.6667, 0.1667, 0.4929], ["C", 0.8333, 0.5, 0.4929], ["C", 0.0, 0.8333, 0.4929], ["C", 0.0, 0.3333, 0.4929], ["Si", 0.1667, 0.6667, 0.4501], ["Si", 0.3333, 0.0, 0.4501], ["Si", 0.1667, 0.1667, 0.4501], ["Si", 0.3333, 0.5, 0.4501], ["Si", 0.5, 0.8333, 0.4501], ["Si", 0.5, 0.3333, 0.4501], ["Si", 0.6667, 0.6667, 0.4501], ["Si", 0.8333, 0.0, 0.4501], ["Si", 0.6667, 0.1667, 0.4501], ["Si", 0.8333, 0.5, 0.4501], ["Si", 0.0, 0.8333, 0.4501], ["Si", 0.0, 0.3333, 0.4501], ["C", 1.0, 0.5, 0.4359], ["C", 0.1667, 0.8333, 0.4359], ["C", 0.0, 0.0, 0.4359], ["C", 0.1667, 0.3333, 0.4359], ["C", 0.3333, 0.6667, 0.4359], ["C", 0.3333, 0.1667, 0.4359], ["C", 0.5, 0.5, 0.4359], ["C", 0.6667, 0.8333, 0.4359], ["C", 0.5, 1.0, 0.4359], ["C", 0.6667, 0.3333, 0.4359], ["C", 0.8333, 0.6667, 0.4359], ["C", 0.8333, 0.1667, 0.4359], ["Si", 1.0, 0.5, 0.393], ["Si", 0.1667, 0.8333, 0.393], ["Si", 0.0, 0.0, 0.393], ["Si", 0.1667, 0.3333, 0.393], ["Si", 0.3333, 0.6667, 0.393], ["Si", 0.3333, 0.1667, 0.393], ["Si", 0.5, 0.5, 0.393], ["Si", 0.6667, 0.8333, 0.393], ["Si", 0.5, 1.0, 0.393], ["Si", 0.6667, 0.3333, 0.393], ["Si", 0.8333, 0.6667, 0.393], ["Si", 0.8333, 0.1667, 0.393], ["C", 0.1667, 0.6667, 0.3787], ["C", 0.3333, 0.0, 0.3787], ["C", 0.1667, 0.1667, 0.3787], ["C", 0.3333, 0.5, 0.3787], ["C", 0.5, 0.8333, 0.3787], ["C", 0.5, 0.3333, 0.3787], ["C", 0.6667, 0.6667, 0.3787], ["C", 0.8333, 0.0, 0.3787], ["C", 0.6667, 0.1667, 0.3787], ["C", 0.8333, 0.5, 0.3787], ["C", 0.0, 0.8333, 0.3787], ["C", 0.0, 0.3333, 0.3787], ["H", 0.1667, 0.6667, 0.3544], ["H", 0.3333, 0.0, 0.3544], ["H", 0.1667, 0.1667, 0.3544], ["H", 0.3333, 0.5, 0.3544], ["H", 0.5, 0.8333, 0.3544], ["H", 0.5, 0.3333, 0.3544], ["H", 0.6667, 0.6667, 0.3544], ["H", 0.8333, 0.0, 0.3544], ["H", 0.6667, 0.1667, 0.3544], ["H", 0.8333, 0.5, 0.3544], ["H", 0.0, 0.8333, 0.3544], ["H", 0.0, 0.3333, 0.3544], ["Si", 0.0014, 0.5002, 0.0006], ["Si", 0.1676, 0.8339, 0.9995], ["Si", 0.002, 0.0012, 0.9985], ["Si", 0.1689, 0.3313, 0.9978], ["Si", 0.3351, 0.6663, 0.0003], ["Si", 0.3311, 0.166, 0.9985], ["Si", 0.5017, 0.5031, 0.9989], ["Si", 0.6662, 0.834, 0.9997], ["Si", 0.5015, 0.002, 0.0008], ["Si", 0.6666, 0.3343, 0.0012], ["Si", 0.8358, 0.669, 0.999], ["Si", 0.834, 0.1678, 0.0018], ["C", 0.1682, 0.6677, 0.0137], ["C", 0.3333, 0.001, 0.0139], ["C", 0.1665, 0.1662, 0.0136], ["C", 0.3334, 0.4992, 0.0136], ["C", 0.5005, 0.8338, 0.0142], ["C", 0.4981, 0.3338, 0.0131], ["C", 0.6685, 0.6683, 0.0136], ["C", 0.8343, 0.9995, 0.0136], ["C", 0.6673, 0.1676, 0.0153], ["C", 0.8351, 0.5021, 0.0142], ["C", 0.0019, 0.8353, 0.0136], ["C", 0.0031, 0.3341, 0.014], ["Si", 0.1669, 0.667, 0.057], ["Si", 0.333, 0.0003, 0.0568], ["Si", 0.1666, 0.1665, 0.0565], ["Si", 0.3331, 0.4994, 0.0566], ["Si", 0.5001, 0.8332, 0.0571], ["Si", 0.499, 0.3333, 0.0565], ["Si", 0.667, 0.6669, 0.0567], ["Si", 0.8337, 0.9995, 0.0569], ["Si", 0.6666, 0.1668, 0.0576], ["Si", 0.8338, 0.5007, 0.057], ["Si", 0.0005, 0.834, 0.0567], ["Si", 0.0011, 0.3336, 0.057], ["C", 0.1667, 0.5, 0.0712], ["C", 0.3333, 0.8333, 0.0712], ["C", 0.1667, 1.0, 0.0712], ["C", 0.3333, 0.3333, 0.0712], ["C", 0.5, 0.6667, 0.0712], ["C", 0.5, 0.1667, 0.0712], ["C", 0.6667, 0.5, 0.0712], ["C", 0.8333, 0.8333, 0.0712], ["C", 0.6667, 1.0, 0.0712], ["C", 0.8333, 0.3333, 0.0712], ["C", 0.0, 0.6667, 0.0712], ["C", 0.0, 0.1667, 0.0712], ["Si", 0.1667, 0.5, 0.1142], ["Si", 0.3333, 0.8333, 0.1142], ["Si", 0.1667, 1.0, 0.1142], ["Si", 0.3333, 0.3333, 0.1142], ["Si", 0.5, 0.6667, 0.1142], ["Si", 0.5, 0.1667, 0.1142], ["Si", 0.6667, 0.5, 0.1142], ["Si", 0.8333, 0.8333, 0.1142], ["Si", 0.6667, 1.0, 0.1142], ["Si", 0.8333, 0.3333, 0.1142], ["Si", 0.0, 0.6667, 0.1142], ["Si", 0.0, 0.1667, 0.1142], ["C", 0.1667, 0.6667, 0.1285], ["C", 0.3333, 0.0, 0.1285], ["C", 0.1667, 0.1667, 0.1285], ["C", 0.3333, 0.5, 0.1285], ["C", 0.5, 0.8333, 0.1285], ["C", 0.5, 0.3333, 0.1285], ["C", 0.6667, 0.6667, 0.1285], ["C", 0.8333, 0.0, 0.1285], ["C", 0.6667, 0.1667, 0.1285], ["C", 0.8333, 0.5, 0.1285], ["C", 0.0, 0.8333, 0.1285], ["C", 0.0, 0.3333, 0.1285], ["Si", 0.1667, 0.6667, 0.1713], ["Si", 0.3333, 0.0, 0.1713], ["Si", 0.1667, 0.1667, 0.1713], ["Si", 0.3333, 0.5, 0.1713], ["Si", 0.5, 0.8333, 0.1713], ["Si", 0.5, 0.3333, 0.1713], ["Si", 0.6667, 0.6667, 0.1713], ["Si", 0.8333, 0.0, 0.1713], ["Si", 0.6667, 0.1667, 0.1713], ["Si", 0.8333, 0.5, 0.1713], ["Si", 0.0, 0.8333, 0.1713], ["Si", 0.0, 0.3333, 0.1713], ["C", 1.0, 0.5, 0.1854], ["C", 0.1667, 0.8333, 0.1854], ["C", 0.0, 0.0, 0.1854], ["C", 0.1667, 0.3333, 0.1854], ["C", 0.3333, 0.6667, 0.1854], ["C", 0.3333, 0.1667, 0.1854], ["C", 0.5, 0.5, 0.1854], ["C", 0.6667, 0.8333, 0.1854], ["C", 0.5, 1.0, 0.1854], ["C", 0.6667, 0.3333, 0.1854], ["C", 0.8333, 0.6667, 0.1854], ["C", 0.8333, 0.1667, 0.1854], ["Si", 1.0, 0.5, 0.2283], ["Si", 0.1667, 0.8333, 0.2283], ["Si", 0.0, 0.0, 0.2283], ["Si", 0.1667, 0.3333, 0.2283], ["Si", 0.3333, 0.6667, 0.2283], ["Si", 0.3333, 0.1667, 0.2283], ["Si", 0.5, 0.5, 0.2283], ["Si", 0.6667, 0.8333, 0.2283], ["Si", 0.5, 1.0, 0.2283], ["Si", 0.6667, 0.3333, 0.2283], ["Si", 0.8333, 0.6667, 0.2283], ["Si", 0.8333, 0.1667, 0.2283], ["C", 0.1667, 0.6667, 0.2426], ["C", 0.3333, 0.0, 0.2426], ["C", 0.1667, 0.1667, 0.2426], ["C", 0.3333, 0.5, 0.2426], ["C", 0.5, 0.8333, 0.2426], ["C", 0.5, 0.3333, 0.2426], ["C", 0.6667, 0.6667, 0.2426], ["C", 0.8333, 0.0, 0.2426], ["C", 0.6667, 0.1667, 0.2426], ["C", 0.8333, 0.5, 0.2426], ["C", 0.0, 0.8333, 0.2426], ["C", 0.0, 0.3333, 0.2426], ["H", 0.1667, 0.6667, 0.2669], ["H", 0.3333, 0.0, 0.2669], ["H", 0.1667, 0.1667, 0.2669], ["H", 0.3333, 0.5, 0.2669], ["H", 0.5, 0.8333, 0.2669], ["H", 0.5, 0.3333, 0.2669], ["H", 0.6667, 0.6667, 0.2669], ["H", 0.8333, 0.0, 0.2669], ["H", 0.6667, 0.1667, 0.2669], ["H", 0.8333, 0.5, 0.2669], ["H", 0.0, 0.8333, 0.2669], ["H", 0.0, 0.3333, 0.2669], ["O", 0.7303, 0.3935, 0.9029], ["O", 0.2766, 0.8512, 0.7768], ["O", 0.5217, 0.7911, 0.7772], ["Zr", 0.7243, 0.7748, 0.8732], ["Ga", 0.4285, 0.3131, 0.8092], ["Zr", 0.3516, 0.9978, 0.9349], ["O", 0.7134, 0.0403, 0.7037], ["O", 0.2915, 0.903, 0.8548], ["Zr", 0.8076, 0.542, 0.8087], ["O", 0.0093, 0.5209, 0.6575], ["O", 0.3608, 0.5348, 0.7823], ["O", 0.7153, 0.1465, 0.9108], ["Zr", 0.5454, 0.6551, 0.8076], ["Zr", 0.7776, 0.0139, 0.9298], ["O", 0.1519, 0.369, 0.8558], ["O", 0.3376, 0.663, 0.9626], ["O", 0.1375, 0.6573, 0.7264], ["Zr", 0.8964, 0.2992, 0.7558], ["O", 0.8687, 0.7075, 0.8829], ["O", 0.3171, 0.1516, 0.9608], ["O", 0.3022, 0.6805, 0.8388], ["O", 0.839, 0.252, 0.8585], ["O", 0.4843, 0.5054, 0.6589], ["O", 0.657, 0.8376, 0.9619], ["Zr", 0.4326, 0.0328, 0.7535], ["O", 0.4455, 0.1074, 0.8965], ["O", 0.2784, 0.2636, 0.8953], ["Ga", 0.1617, 0.182, 0.933], ["Zr", 0.9481, 0.9075, 0.8094], ["Zr", 0.6929, 0.9416, 0.7494], ["O", 0.6628, 0.3289, 0.6571], ["O", 0.0004, 0.0223, 0.6596], ["O", 0.117, 0.362, 0.7603], ["O", 0.241, 0.9695, 0.7269], ["O", 0.1736, 0.3229, 0.9609], ["O", 0.8288, 0.1691, 0.9645], ["Zr", 0.5029, 0.6576, 0.9315], ["Zr", 0.1605, 0.1985, 0.755], ["Zr", 0.7621, 0.6821, 0.7007], ["O", 0.0576, 0.9798, 0.7686], ["O", 0.6749, 0.3345, 0.9645], ["O", 0.0026, 0.0027, 0.9606], ["Zr", 0.4358, 0.84, 0.8682], ["O", 0.5093, 0.1774, 0.7183], ["Ga", 0.9987, 0.2837, 0.8815], ["O", 0.3314, 0.8178, 0.9118], ["O", 0.9878, 0.1628, 0.9123], ["O", 0.5878, 0.478, 0.7089], ["O", 0.8486, 0.6814, 0.9621], ["O", 0.333, 0.5615, 0.7123], ["O", 0.1166, 0.9751, 0.8362], ["O", 0.7921, 0.9491, 0.7911], ["Zr", 0.616, 0.3808, 0.7461], ["O", 0.6685, 0.1069, 0.7648], ["O", 0.0468, 0.6835, 0.9118], ["O", 0.7629, 0.7113, 0.8246], ["Zr", 0.1766, 0.6153, 0.9294], ["O", 0.5762, 0.7844, 0.8438], ["O", 0.6672, 0.8295, 0.6579], ["O", 0.4424, 0.2232, 0.8445], ["O", 0.2334, 0.2534, 0.7994], ["O", 0.9163, 0.1102, 0.7401], ["Zr", 0.974, 0.8139, 0.9288], ["O", 0.7965, 0.4039, 0.7779], ["Zr", 0.2658, 0.0821, 0.8689], ["O", 0.837, 0.8765, 0.9121], ["Zr", 0.8154, 0.3302, 0.9368], ["Zr", 0.1783, 0.418, 0.8093], ["O", 0.4127, 0.4742, 0.8352], ["O", 0.595, 0.4841, 0.79], ["O", 0.003, 0.4364, 0.9048], ["O", 0.9388, 0.2568, 0.8021], ["Zr", 0.7786, 0.0848, 0.8255], ["Zr", 0.5203, 0.8267, 0.6867], ["O", 0.3103, 0.5605, 0.9055], ["O", 0.1684, 0.3576, 0.6615], ["O", 0.1543, 0.1828, 0.7063], ["O", 0.5996, 0.8525, 0.9019], ["Zr", 0.0506, 0.7903, 0.7464], ["O", 0.5549, 0.5861, 0.8928], ["O", 0.149, 0.5831, 0.7894], ["O", 0.4578, 0.8693, 0.7287], ["O", 0.5155, 0.9996, 0.6606], ["O", 0.17, 0.8315, 0.9616], ["O", 0.9758, 0.8572, 0.7092], ["O", 0.6515, 0.7785, 0.7168], ["O", 0.4996, 0.0065, 0.9638], ["Zr", 0.9494, 0.1488, 0.6918], ["O", 0.9997, 0.344, 0.7087], ["O", 0.3328, 0.6864, 0.6597], ["O", 0.867, 0.9887, 0.8483], ["O", 0.5075, 0.5234, 0.962], ["O", 0.4684, 0.2044, 0.7785], ["Zr", 0.9048, 0.5438, 0.8786], ["O", 0.1706, 0.8556, 0.6589], ["Zr", 0.6674, 0.2035, 0.6889], ["Zr", 0.1827, 0.7606, 0.8193], ["Zr", 0.1413, 0.5373, 0.6903], ["O", 0.5842, 0.0384, 0.8464], ["O", 0.1634, 0.9973, 0.9124], ["Zr", 0.1675, 0.0007, 0.6868], ["O", 0.3704, 0.324, 0.7394], ["O", 0.9968, 0.5985, 0.8377], ["O", 0.8283, 0.6282, 0.74], ["O", 0.724, 0.4257, 0.8461], ["O", 0.7735, 0.3453, 0.723], ["O", 0.0039, 0.4945, 0.9629], ["O", 0.8364, 0.1876, 0.6577], ["Ga", 0.3453, 0.4441, 0.8762], ["Zr", 0.3646, 0.3889, 0.6955], ["O", 0.8235, 0.6651, 0.6589], ["Zr", 0.6284, 0.2284, 0.87], ["Zr", 0.3116, 0.6643, 0.7564], ["O", 0.9888, 0.7395, 0.7928], ["O", 0.3259, 0.1814, 0.6611]]}, "structure_after_r2scan": {"lattice_angstrom": [[9.228, 5.328, 0.0], [-9.228, 5.328, 0.0], [0.0, 0.0, 44.106]], "sites_fractional": [["Si", 0.9997, 0.504, 0.6208], ["Si", 0.167, 0.8369, 0.6213], ["Si", 0.9991, 0.0036, 0.6215], ["Si", 0.1675, 0.3394, 0.6232], ["Si", 0.3326, 0.6705, 0.6217], ["Si", 0.3342, 0.172, 0.6232], ["Si", 0.4987, 0.5032, 0.6223], ["Si", 0.6684, 0.8338, 0.6202], ["Si", 0.5024, 0.0015, 0.6222], ["Si", 0.6665, 0.3356, 0.6206], ["Si", 0.8315, 0.6667, 0.622], ["Si", 0.834, 0.1713, 0.6202], ["C", 0.1674, 0.6708, 0.6072], ["C", 0.336, 0.0048, 0.6085], ["C", 0.1674, 0.1712, 0.6084], ["C", 0.3326, 0.5037, 0.6078], ["C", 0.5003, 0.8351, 0.6074], ["C", 0.4991, 0.3362, 0.6079], ["C", 0.6661, 0.6669, 0.607], ["C", 0.8338, 0.0032, 0.6071], ["C", 0.666, 0.1679, 0.6069], ["C", 0.8331, 0.502, 0.607], ["C", 0.999, 0.8358, 0.6078], ["C", 0.0016, 0.337, 0.6073], ["Si", 0.167, 0.6674, 0.5643], ["Si", 0.3342, 0.0013, 0.5649], ["Si", 0.167, 0.1678, 0.5649], ["Si", 0.3329, 0.5004, 0.5647], ["Si", 0.4996, 0.8333, 0.5644], ["Si", 0.4994, 0.3336, 0.5647], ["Si", 0.6663, 0.666, 0.5644], ["Si", 0.8336, 0.0004, 0.5642], ["Si", 0.6662, 0.1664, 0.5642], ["Si", 0.8332, 0.5003, 0.5643], ["Si", 0.9995, 0.8336, 0.5647], ["Si", 0.0007, 0.3339, 0.5644], ["C", 0.1667, 0.5, 0.5501], ["C", 0.3333, 0.8333, 0.5501], ["C", 0.1667, 1.0, 0.5501], ["C", 0.3333, 0.3333, 0.5501], ["C", 0.5, 0.6667, 0.5501], ["C", 0.5, 0.1667, 0.5501], ["C", 0.6667, 0.5, 0.5501], ["C", 0.8333, 0.8333, 0.5501], ["C", 0.6667, 1.0, 0.5501], ["C", 0.8333, 0.3333, 0.5501], ["C", 0.0, 0.6667, 0.5501], ["C", 0.0, 0.1667, 0.5501], ["Si", 0.1667, 0.5, 0.5072], ["Si", 0.3333, 0.8333, 0.5072], ["Si", 0.1667, 1.0, 0.5072], ["Si", 0.3333, 0.3333, 0.5072], ["Si", 0.5, 0.6667, 0.5072], ["Si", 0.5, 0.1667, 0.5072], ["Si", 0.6667, 0.5, 0.5072], ["Si", 0.8333, 0.8333, 0.5072], ["Si", 0.6667, 1.0, 0.5072], ["Si", 0.8333, 0.3333, 0.5072], ["Si", 0.0, 0.6667, 0.5072], ["Si", 0.0, 0.1667, 0.5072], ["C", 0.1667, 0.6667, 0.4929], ["C", 0.3333, 0.0, 0.4929], ["C", 0.1667, 0.1667, 0.4929], ["C", 0.3333, 0.5, 0.4929], ["C", 0.5, 0.8333, 0.4929], ["C", 0.5, 0.3333, 0.4929], ["C", 0.6667, 0.6667, 0.4929], ["C", 0.8333, 0.0, 0.4929], ["C", 0.6667, 0.1667, 0.4929], ["C", 0.8333, 0.5, 0.4929], ["C", 0.0, 0.8333, 0.4929], ["C", 0.0, 0.3333, 0.4929], ["Si", 0.1667, 0.6667, 0.4501], ["Si", 0.3333, 0.0, 0.4501], ["Si", 0.1667, 0.1667, 0.4501], ["Si", 0.3333, 0.5, 0.4501], ["Si", 0.5, 0.8333, 0.4501], ["Si", 0.5, 0.3333, 0.4501], ["Si", 0.6667, 0.6667, 0.4501], ["Si", 0.8333, 0.0, 0.4501], ["Si", 0.6667, 0.1667, 0.4501], ["Si", 0.8333, 0.5, 0.4501], ["Si", 0.0, 0.8333, 0.4501], ["Si", 0.0, 0.3333, 0.4501], ["C", 1.0, 0.5, 0.4359], ["C", 0.1667, 0.8333, 0.4359], ["C", 0.0, 0.0, 0.4359], ["C", 0.1667, 0.3333, 0.4359], ["C", 0.3333, 0.6667, 0.4359], ["C", 0.3333, 0.1667, 0.4359], ["C", 0.5, 0.5, 0.4359], ["C", 0.6667, 0.8333, 0.4359], ["C", 0.5, 1.0, 0.4359], ["C", 0.6667, 0.3333, 0.4359], ["C", 0.8333, 0.6667, 0.4359], ["C", 0.8333, 0.1667, 0.4359], ["Si", 1.0, 0.5, 0.393], ["Si", 0.1667, 0.8333, 0.393], ["Si", 0.0, 0.0, 0.393], ["Si", 0.1667, 0.3333, 0.393], ["Si", 0.3333, 0.6667, 0.393], ["Si", 0.3333, 0.1667, 0.393], ["Si", 0.5, 0.5, 0.393], ["Si", 0.6667, 0.8333, 0.393], ["Si", 0.5, 1.0, 0.393], ["Si", 0.6667, 0.3333, 0.393], ["Si", 0.8333, 0.6667, 0.393], ["Si", 0.8333, 0.1667, 0.393], ["C", 0.1667, 0.6667, 0.3787], ["C", 0.3333, 0.0, 0.3787], ["C", 0.1667, 0.1667, 0.3787], ["C", 0.3333, 0.5, 0.3787], ["C", 0.5, 0.8333, 0.3787], ["C", 0.5, 0.3333, 0.3787], ["C", 0.6667, 0.6667, 0.3787], ["C", 0.8333, 0.0, 0.3787], ["C", 0.6667, 0.1667, 0.3787], ["C", 0.8333, 0.5, 0.3787], ["C", 0.0, 0.8333, 0.3787], ["C", 0.0, 0.3333, 0.3787], ["H", 0.1667, 0.6667, 0.3544], ["H", 0.3333, 0.0, 0.3544], ["H", 0.1667, 0.1667, 0.3544], ["H", 0.3333, 0.5, 0.3544], ["H", 0.5, 0.8333, 0.3544], ["H", 0.5, 0.3333, 0.3544], ["H", 0.6667, 0.6667, 0.3544], ["H", 0.8333, 0.0, 0.3544], ["H", 0.6667, 0.1667, 0.3544], ["H", 0.8333, 0.5, 0.3544], ["H", 0.0, 0.8333, 0.3544], ["H", 0.0, 0.3333, 0.3544], ["Si", 0.9996, 0.496, 0.0005], ["Si", 0.1658, 0.8302, 0.9997], ["Si", 0.0008, 0.9979, 0.9984], ["Si", 0.1675, 0.3281, 0.9978], ["Si", 0.3336, 0.6628, 0.0001], ["Si", 0.3299, 0.1625, 0.9982], ["Si", 0.5008, 0.4998, 0.9991], ["Si", 0.6644, 0.8305, 0.9998], ["Si", 0.5002, 0.9988, 0.0008], ["Si", 0.6659, 0.3314, 0.001], ["Si", 0.8345, 0.6658, 0.9995], ["Si", 0.8324, 0.1639, 0.0016], ["C", 0.1667, 0.6641, 0.0136], ["C", 0.3323, 0.9981, 0.0138], ["C", 0.1657, 0.1634, 0.0135], ["C", 0.3324, 0.4963, 0.0136], ["C", 0.4989, 0.8308, 0.0141], ["C", 0.4974, 0.3307, 0.0129], ["C", 0.6674, 0.6655, 0.0137], ["C", 0.8331, 0.9965, 0.0135], ["C", 0.6662, 0.1647, 0.0151], ["C", 0.834, 0.4991, 0.0142], ["C", 0.0008, 0.8325, 0.0137], ["C", 0.0015, 0.3306, 0.0139], ["Si", 0.1667, 0.6662, 0.0569], ["Si", 0.3327, 0.9998, 0.0568], ["Si", 0.1665, 0.166, 0.0565], ["Si", 0.3328, 0.4988, 0.0566], ["Si", 0.4997, 0.8326, 0.057], ["Si", 0.4988, 0.3326, 0.0565], ["Si", 0.6668, 0.6664, 0.0567], ["Si", 0.8334, 0.999, 0.0568], ["Si", 0.6664, 0.1662, 0.0575], ["Si", 0.8335, 0.5001, 0.057], ["Si", 0.0003, 0.8336, 0.0567], ["Si", 0.0007, 0.3328, 0.0569], ["C", 0.1667, 0.5, 0.0712], ["C", 0.3333, 0.8333, 0.0712], ["C", 0.1667, 1.0, 0.0712], ["C", 0.3333, 0.3333, 0.0712], ["C", 0.5, 0.6667, 0.0712], ["C", 0.5, 0.1667, 0.0712], ["C", 0.6667, 0.5, 0.0712], ["C", 0.8333, 0.8333, 0.0712], ["C", 0.6667, 1.0, 0.0712], ["C", 0.8333, 0.3333, 0.0712], ["C", 0.0, 0.6667, 0.0712], ["C", 0.0, 0.1667, 0.0712], ["Si", 0.1667, 0.5, 0.1142], ["Si", 0.3333, 0.8333, 0.1142], ["Si", 0.1667, 1.0, 0.1142], ["Si", 0.3333, 0.3333, 0.1142], ["Si", 0.5, 0.6667, 0.1142], ["Si", 0.5, 0.1667, 0.1142], ["Si", 0.6667, 0.5, 0.1142], ["Si", 0.8333, 0.8333, 0.1142], ["Si", 0.6667, 1.0, 0.1142], ["Si", 0.8333, 0.3333, 0.1142], ["Si", 0.0, 0.6667, 0.1142], ["Si", 0.0, 0.1667, 0.1142], ["C", 0.1667, 0.6667, 0.1285], ["C", 0.3333, 0.0, 0.1285], ["C", 0.1667, 0.1667, 0.1285], ["C", 0.3333, 0.5, 0.1285], ["C", 0.5, 0.8333, 0.1285], ["C", 0.5, 0.3333, 0.1285], ["C", 0.6667, 0.6667, 0.1285], ["C", 0.8333, 0.0, 0.1285], ["C", 0.6667, 0.1667, 0.1285], ["C", 0.8333, 0.5, 0.1285], ["C", 0.0, 0.8333, 0.1285], ["C", 0.0, 0.3333, 0.1285], ["Si", 0.1667, 0.6667, 0.1713], ["Si", 0.3333, 0.0, 0.1713], ["Si", 0.1667, 0.1667, 0.1713], ["Si", 0.3333, 0.5, 0.1713], ["Si", 0.5, 0.8333, 0.1713], ["Si", 0.5, 0.3333, 0.1713], ["Si", 0.6667, 0.6667, 0.1713], ["Si", 0.8333, 0.0, 0.1713], ["Si", 0.6667, 0.1667, 0.1713], ["Si", 0.8333, 0.5, 0.1713], ["Si", 0.0, 0.8333, 0.1713], ["Si", 0.0, 0.3333, 0.1713], ["C", 1.0, 0.5, 0.1854], ["C", 0.1667, 0.8333, 0.1854], ["C", 0.0, 0.0, 0.1854], ["C", 0.1667, 0.3333, 0.1854], ["C", 0.3333, 0.6667, 0.1854], ["C", 0.3333, 0.1667, 0.1854], ["C", 0.5, 0.5, 0.1854], ["C", 0.6667, 0.8333, 0.1854], ["C", 0.5, 1.0, 0.1854], ["C", 0.6667, 0.3333, 0.1854], ["C", 0.8333, 0.6667, 0.1854], ["C", 0.8333, 0.1667, 0.1854], ["Si", 1.0, 0.5, 0.2283], ["Si", 0.1667, 0.8333, 0.2283], ["Si", 0.0, 0.0, 0.2283], ["Si", 0.1667, 0.3333, 0.2283], ["Si", 0.3333, 0.6667, 0.2283], ["Si", 0.3333, 0.1667, 0.2283], ["Si", 0.5, 0.5, 0.2283], ["Si", 0.6667, 0.8333, 0.2283], ["Si", 0.5, 1.0, 0.2283], ["Si", 0.6667, 0.3333, 0.2283], ["Si", 0.8333, 0.6667, 0.2283], ["Si", 0.8333, 0.1667, 0.2283], ["C", 0.1667, 0.6667, 0.2426], ["C", 0.3333, 0.0, 0.2426], ["C", 0.1667, 0.1667, 0.2426], ["C", 0.3333, 0.5, 0.2426], ["C", 0.5, 0.8333, 0.2426], ["C", 0.5, 0.3333, 0.2426], ["C", 0.6667, 0.6667, 0.2426], ["C", 0.8333, 0.0, 0.2426], ["C", 0.6667, 0.1667, 0.2426], ["C", 0.8333, 0.5, 0.2426], ["C", 0.0, 0.8333, 0.2426], ["C", 0.0, 0.3333, 0.2426], ["H", 0.1667, 0.6667, 0.2669], ["H", 0.3333, 0.0, 0.2669], ["H", 0.1667, 0.1667, 0.2669], ["H", 0.3333, 0.5, 0.2669], ["H", 0.5, 0.8333, 0.2669], ["H", 0.5, 0.3333, 0.2669], ["H", 0.6667, 0.6667, 0.2669], ["H", 0.8333, 0.0, 0.2669], ["H", 0.6667, 0.1667, 0.2669], ["H", 0.8333, 0.5, 0.2669], ["H", 0.0, 0.8333, 0.2669], ["H", 0.0, 0.3333, 0.2669], ["O", 0.7265, 0.3815, 0.9028], ["O", 0.2748, 0.8293, 0.7762], ["O", 0.5208, 0.7667, 0.7763], ["Zr", 0.72, 0.7633, 0.873], ["Ga", 0.4246, 0.2911, 0.8088], ["Zr", 0.3467, 0.9857, 0.9351], ["O", 0.7089, 0.0291, 0.7039], ["O", 0.2816, 0.8866, 0.8527], ["Zr", 0.8044, 0.5247, 0.8087], ["O", 0.0094, 0.5123, 0.6576], ["O", 0.3552, 0.5138, 0.7827], ["O", 0.714, 0.1374, 0.9107], ["Zr", 0.5394, 0.6339, 0.8082], ["Zr", 0.774, 0.0032, 0.9297], ["O", 0.1474, 0.3511, 0.856], ["O", 0.3345, 0.6565, 0.9623], ["O", 0.1321, 0.6367, 0.7267], ["Zr", 0.8912, 0.2803, 0.7559], ["O", 0.8705, 0.702, 0.8814], ["O", 0.3136, 0.1448, 0.9606], ["O", 0.2975, 0.6623, 0.8401], ["O", 0.8325, 0.2316, 0.8577], ["O", 0.4874, 0.5002, 0.6592], ["O", 0.654, 0.8313, 0.9621], ["Zr", 0.4281, 0.0124, 0.7526], ["O", 0.4418, 0.0871, 0.8959], ["O", 0.2771, 0.2504, 0.8962], ["Ga", 0.1605, 0.175, 0.934], ["Zr", 0.9447, 0.8913, 0.8097], ["Zr", 0.6907, 0.9225, 0.7492], ["O", 0.6639, 0.3251, 0.6574], ["O", 0.9995, 0.0125, 0.6593], ["O", 0.1119, 0.3417, 0.7597], ["O", 0.2394, 0.9529, 0.7266], ["O", 0.1707, 0.3191, 0.9608], ["O", 0.8262, 0.1612, 0.9642], ["Zr", 0.5013, 0.6494, 0.9319], ["Zr", 0.156, 0.1795, 0.7543], ["Zr", 0.7601, 0.6661, 0.7006], ["O", 0.0563, 0.9621, 0.7688], ["O", 0.6743, 0.3297, 0.9643], ["O", 0.002, 0.9979, 0.9605], ["Zr", 0.4291, 0.8275, 0.8682], ["O", 0.5098, 0.1596, 0.7181], ["Ga", 0.9921, 0.2678, 0.8811], ["O", 0.3206, 0.8029, 0.9114], ["O", 0.9838, 0.1479, 0.912], ["O", 0.5858, 0.4624, 0.7095], ["O", 0.8461, 0.676, 0.9626], ["O", 0.3237, 0.536, 0.7129], ["O", 0.1076, 0.9775, 0.8376], ["O", 0.7918, 0.9324, 0.7906], ["Zr", 0.6097, 0.3609, 0.7463], ["O", 0.666, 0.0863, 0.7654], ["O", 0.0339, 0.664, 0.9134], ["O", 0.7578, 0.693, 0.8242], ["Zr", 0.1714, 0.6004, 0.9293], ["O", 0.57, 0.769, 0.8432], ["O", 0.6691, 0.8289, 0.6573], ["O", 0.4393, 0.2084, 0.8448], ["O", 0.2313, 0.2349, 0.7987], ["O", 0.9127, 0.0897, 0.7396], ["Zr", 0.9706, 0.8037, 0.9291], ["O", 0.7927, 0.3839, 0.7786], ["Zr", 0.2608, 0.0675, 0.869], ["O", 0.8231, 0.8548, 0.9135], ["Zr", 0.8133, 0.3218, 0.9371], ["Zr", 0.173, 0.3942, 0.8095], ["O", 0.4067, 0.4571, 0.8358], ["O", 0.5893, 0.4624, 0.7901], ["O", 0.9984, 0.4222, 0.904], ["O", 0.9368, 0.2364, 0.802], ["Zr", 0.7697, 0.0655, 0.8246], ["Zr", 0.5225, 0.8236, 0.6856], ["O", 0.3063, 0.5464, 0.9059], ["O", 0.1694, 0.3508, 0.6613], ["O", 0.149, 0.1681, 0.7059], ["O", 0.5939, 0.8428, 0.9015], ["Zr", 0.0479, 0.7733, 0.7464], ["O", 0.5504, 0.5746, 0.893], ["O", 0.146, 0.5609, 0.7896], ["O", 0.4557, 0.8495, 0.7286], ["O", 0.5162, 0.996, 0.6602], ["O", 0.1662, 0.8261, 0.9618], ["O", 0.9751, 0.8411, 0.7089], ["O", 0.6522, 0.7663, 0.7154], ["O", 0.4971, 0.0012, 0.9637], ["Zr", 0.9428, 0.1308, 0.6915], ["O", 0.9905, 0.3249, 0.7082], ["O", 0.334, 0.6798, 0.6599], ["O", 0.854, 0.969, 0.8484], ["O", 0.5057, 0.5166, 0.9622], ["O", 0.4653, 0.1828, 0.7785], ["Zr", 0.8987, 0.5333, 0.8787], ["O", 0.1707, 0.8498, 0.6583], ["Zr", 0.6711, 0.1972, 0.6882], ["Zr", 0.179, 0.7349, 0.8185], ["Zr", 0.1378, 0.519, 0.6901], ["O", 0.5773, 0.0229, 0.8459], ["O", 0.1598, 0.9816, 0.912], ["Zr", 0.1654, 0.9887, 0.6869], ["O", 0.3666, 0.3012, 0.7386], ["O", 0.9916, 0.5787, 0.8378], ["O", 0.8267, 0.6156, 0.7407], ["O", 0.7206, 0.4093, 0.8461], ["O", 0.7706, 0.332, 0.7237], ["O", 0.0008, 0.4864, 0.9629], ["O", 0.8344, 0.1775, 0.6576], ["Ga", 0.3431, 0.4301, 0.877], ["Zr", 0.3644, 0.3736, 0.6946], ["O", 0.824, 0.6592, 0.6587], ["Zr", 0.626, 0.2132, 0.8703], ["Zr", 0.3079, 0.6411, 0.7559], ["O", 0.9875, 0.7238, 0.7933], ["O", 0.3249, 0.175, 0.6612]]}, "definitions": "The barrier for holes is the channel's valence edge less the insulator's, and that for electrons is the insulator's conduction edge less the channel's. By our own rule, the glass's valence edge passes over one filled level for every 20 anions, which in oxides usually puts it 0.2 to 0.7 eV under the highest, and with nitrogen can put it further. Its conduction edge passes over up to as many empty levels that are spread over fewer than ten atoms.", "run_times": ["r²SCAN and HSE06 on the channel's crystal (8 atoms): 8 s on 16 vCPUs (Intel Xeon).", "melt, quench and vibrations of the glass with PET-MAD, 6 runs (103 atoms): 2,707 to 3,228 s each on 4 vCPUs (AMD EPYC).", "r²SCAN relaxation of the glass in the DFT code, 6 runs (103 atoms): 132 to 308 s each on 16 vCPUs (AMD EPYC).", "levels of the glass in the DFT code, once with HSE06 and twice with dielectric-dependent PBE0, 6 runs (103 atoms): 269 to 403 s each on 16 vCPUs (AMD EPYC, Intel Xeon).", "melt and quench of the insulator on the channel with PET-MAD, 10 runs (283 atoms): 872 to 1,449 s each on 16 vCPUs (AMD EPYC, Intel Xeon).", "r²SCAN relaxation of the stack in the DFT code, 10 runs (379 atoms): 278 to 440 s each on 16 vCPUs (Intel Xeon)."]}